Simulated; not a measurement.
{"formula": "Ge3(PO4)F3", "space_group": "P1", "property": "surface energy and band edges", "of": {"face": "(0 2 -1)", "terminations": ["F, with Ge at 1.39 Å, Ge at 1.61 Å, 2 O (out of GeO2) at 1.92 Å and O at 2.55 Å beneath it as cut", "Ge (out of GeO2), with F at 0.65 Å, O at 1.02 Å, F at 1.76 Å and P at 2.50 Å beneath it as cut"]}, "method": {"name": "r²SCAN on a slab", "program": "dft"}, "notes": ["The cut isn't flat, but goes round some atoms.", "The cut breaks 5.5 Ge–F (1.98 to 2.06 Å) bonds per nm², for the two new faces together.", "The slab's two sides differ, so its energy and stress are their means, and any pair of numbers is in the order of the terminations.", "The slab is bare and stoichiometric. A learned potential (PET-OMat) chose its cut.", "The remaining notes are on the crystal's structure and ground state.", "The gap in r²SCAN is typically 20 to 30% too narrow, by our tests."], "caution": "Some of these results are doubtful; see the notes after them.", "values": {"mean_surface_energy_J_per_m2": null, "ionisation_energy_eV": null, "electron_affinity_eV": null}, "structure": {"cell": {"a": 4.625, "b": 6.728, "c": 6.973, "alpha": 113.21, "beta": 104.53, "gamma": 102.87}, "sites": [["Ge", "1a", 0, 0, 0], ["Ge", "1a", 0.0281, 0.4015, 0.6592], ["Ge", "1a", 0.7539, 0.6857, 0.3051], ["P", "1a", 0.4536, -0.0039, 0.6116], ["O", "1a", 0.0987, 0.9638, 0.5747], ["O", "1a", 0.4508, 0.788, 0.4095], ["O", "1a", 0.6089, 0.9953, 0.8337], ["O", "1a", 0.6142, 0.2257, 0.62], ["F", "1a", 0.2047, 0.4433, 0.9397], ["F", "1a", 0.76, 0.8808, 0.1537], ["F", "1a", 0.8916, 0.6817, 0.7885]], "relaxed_in": "r²SCAN", "starting_structure": "a calculated one from the Alexandria database", "slab": {"atoms": 66, "thickness_A": 19.7, "surface_cell": {"a": 4.62, "b": 11.87, "gamma": 88.2}}}, "ground_state": {"method": "r²SCAN", "program": "dft", "energy_above_hull_meV_per_atom": 16, "magnetic_order": "none"}, "notes_on_the_results": {"notes": ["As cut, the slab has an electric field inside, from a polar cut or from charge that passes between its sides, and it wasn't relaxed. Another termination of this face needn't have one. Such a field tilts a slab's levels, and makes its energy depend on its thickness. So its figures are unreliable, and none is given as a value."], "on_the_method": {"known_error": "None applies, since it gives no value."}}, "run_times": {"this_property": ["The learned potential PET-OMat, first guess at the structure, which DFT may not use (11 atoms): 14 s on 4 vCPUs (AMD EPYC).", "The learned potential PET-OMat, screening and relaxations of candidate slabs, 5 runs (at most 128 atoms): from 2.8 min (1 face) to 10 min (13 faces) on 16 vCPUs (AMD EPYC), summing to 22 min.", "r²SCAN single point, 20 runs: from 8 s (22 atoms, 45 k-points) to 5.1 min (66 atoms, 60 k-points, cell with vacuum) on 16 vCPUs, summing to 20 min.", "r²SCAN single point, 5 runs (11 atoms): from 12 s (75 k-points) to 27 s (72 k-points) on 4 vCPUs, summing to 87 s.", "r²SCAN relaxation in a fixed cell, 2 runs (9 k-points, cell with vacuum, 9 steps): 38 s (44 atoms) and 73 s (66 atoms) on 16 vCPUs (AMD EPYC).", "r²SCAN single point with band energies (66 atoms, 9 k-points, bands at 20 k-points, cell with vacuum): 66 s on 16 vCPUs (AMD EPYC).", "r²SCAN single point with band energies, 2 runs (11 atoms, bands at 1 k-point): 10 s (36 k-points) and 10 s (45 k-points) on 4 vCPUs (AMD EPYC).", "HSE06 single point with band energies (11 atoms, 36 k-points, bands at 7 k-points): 13 s on 16 vCPUs (AMD EPYC).", "HSE06 single point (44 atoms, 4 k-points, cell with vacuum): 53 s on 16 vCPUs (Intel Xeon).", "Together these used 12 vCPU-hours.", "These runs were for 7 cuts of its faces together."]}}